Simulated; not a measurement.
{"formula": "Na3GdI2Br4", "space_group": "C2", "property": "effective masses", "method": {"name": "r²SCAN+rVV10 without spin–orbit coupling or phonons, as the bare bands' conductivity masses, averaged over each edge's carriers at 300 K", "program": "The DFT code and BoltzTraP2 26.3.1"}, "notes": ["A carrier's mass is the harmonic mean over directions.", "The distance to the next band is the least at one k-point, among the states within 0.1 eV of the edge.", "A density-of-states mass is that of one band with both spins which would hold as many carriers.", "Spin–orbit coupling on its heavy atoms can change the masses markedly.", "The moments are held in their order, which a real crystal may have lost at 300 K. Another order, even of nearly the same energy, can halve or double a heavy mass.", "Values are capped at 50 mₑ. A heavier mass is only rough, and the interpolation's noise can make it far too light.", "Coordinates of k are in the reciprocal axes of the conventional cell.", "The remaining notes are on the crystal's structure and ground state.", "The gap of a halide in r²SCAN+rVV10 is typically 25 to 35% too narrow, by our tests.", "With spin–orbit coupling a gap in r²SCAN+rVV10 is usually too narrow, so it needn't be nearer the real one than the gap without.", "r²SCAN+rVV10 can choose the wrong magnetic order, or give one to a crystal that really has none."], "caution": "Some of these results are doubtful; see the notes after them.", "structure": {"cell": {"a": 7.532, "b": 12.646, "c": 7.506, "beta": 112.36}, "sites": [["Na", "2a", 0, 0, 0], ["Na", "2a", 0, 0.322, 0], ["Na", "2b", 0, 0.4932, 0.5], ["Gd", "2a", 0, 0.6726, 0], ["I", "4c", 0.258, 0.5021, 0.2624], ["Br", "4c", 0.226, 0.6613, 0.7719], ["Br", "4c", 0.2501, 0.8296, 0.2284]], "relaxed_in": "r²SCAN+rVV10", "starting_structure": "a calculated one, made by putting other elements into a structure from the Materials Project or the Crystallography Open Database and relaxing it with the learned potential PET-OMat"}, "values": {"electron_mass_mₑ": "over 50", "electron_masses_by_direction_mₑ": {"at 2° from [101]": "over 50", "along b": "over 50", "at 2° from [10−1]": "over 50"}, "electron_density_of_states_mass_mₑ": 30, "effective_density_of_conduction_states_at_300_K_per_cm3": 4.1e+21, "conduction_bottom_at": "zone-boundary point k = (0.5, 0.5, −0.5)", "distance_to_the_next_conduction_band_of_its_spin_eV": 0.04, "distance_to_the_conduction_bottom_of_the_other_spin_eV": 0.9, "hole_mass_mₑ": 1.3, "hole_masses_by_direction_mₑ": {"along [101]": 0.45, "along [10−1]": 19, "along b": 32}, "hole_density_of_states_mass_mₑ": 2.7, "effective_density_of_valence_states_at_300_K_per_cm3": 1.1e+20, "valence_top_at": "Γ", "distance_to_the_next_valence_band_of_its_spin_eV": 0.36, "distance_to_the_valence_top_of_the_other_spin_eV": 0.05}, "ground_state": {"method": "r²SCAN+rVV10", "program": "dft", "energy_above_hull_meV_per_atom": 20, "magnetic_order": "ferromagnetic", "kind_of_order_is_decided_in_this_method": false}, "notes_on_the_results": {"notes": ["Electrons, whose edge lies at the zone-boundary point k = (0.5, 0.5, −0.5): 1800 mₑ at 2° from [101], 2800 along b and 4700 at 2° from [10−1], with a harmonic mean of 2700. Their density-of-states mass, that of one band with both spins which would hold as many carriers as all their valleys do, is 29.9 mₑ. At the edge's own wavevector, the next band of its spin lies 0.05 eV higher. Among the states within 0.1 eV of the edge, that vertical distance falls to about 0.04 eV. The other spin's edge lies about 0.90 eV higher.", "HSE06 puts the conduction bottom at zone-boundary point k = (0, 1, 0), so the electrons' masses may differ from these.", "The conduction bottom is probably gadolinium's empty 4f level, as it chiefly was in 161 of the 162 similar crystals with such heavy electrons whose edges we analysed. The electrons' masses then depend strongly on where that level falls, and in one repeat a second code's was nearly three times as heavy.", "The remaining notes are on the crystal's structure and ground state.", "The magnetic order is undecided, since the lowest states are too close to rank with confidence. The spins lie 7.4 Å or more apart and hardly couple, so they would be paramagnetic at all but the lowest temperatures."], "on_the_method": {"known_error": "We have no test on magnets or on bands as narrow as its electrons', whose masses depend strongly on the functional, and whose real carriers often hop as small polarons."}}, "run_times": {"this_property": ["r²SCAN+rVV10 single point with band energies, 6 runs (10 atoms, 150 k-points, spin-polarised): from 19 s (bands at 1 k-point) to 68 s (bands at 320 k-points) on 16 vCPUs, summing to 4.6 min.", "BoltzTraP2, band interpolation and Boltzmann transport (10 atoms, 10 bands, 567 irreducible k-points): 9 s on 4 vCPUs (AMD EPYC).", "Together these used 74 vCPU-minutes."]}}